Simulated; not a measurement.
{"formula": "Sb2Se3", "space_group": "Pnma", "property": "a dopant's or impurity's charge states, levels and formation energy", "of": {"defect": "Bi on Se's site", "site": ["Se", "4c", 0.3721, 0.25, 0.5542]}, "series": ["Guests on Se's site in Sb2Se3 (Pnma)", "Bi on Se's site in different crystals"], "results": {"r²SCAN+rVV10": {"method": {"name": "r²SCAN+rVV10 supercell at one k-point, searched from several starting structures in PBEsol, corrected for its size, and set against HSE06's band edges, with the energies of the states that are stable or nearly so from a larger supercell of 120 atoms at four k-points", "program": "VASP 6.6.1 for the supercells and the alignment of the band edges, and our DFT code for the host's permittivities, gap in HSE06 and competing phases, with our own scripts for the search, the relaxations and the size correction", "known_error": "As it's run here, 23 levels of single acceptors were 0.20 eV from measured ones on average, or 48% of their mean depth, and mostly too deep. It gave no value for 1 more, which may be the harder ones. The tests of the method as it's run here weren't blind: the calculation, and our rules for which values count, were refined after results on those cases had been seen, though nothing was fitted to them. With earlier builds and no larger supercell, a blind test missed our pass mark on 15 acceptors, whose depths were 0.20 eV from measured ones on average (75% of the mean depth), and mostly too large. Formation energies were checked only for 8 interstitial 3d metals in Si, and were 0.43 eV (16%) from measured ones on average, and mostly too low.", "formation_energies": "They are VASP's, all lowered by 0.02 eV, which is our DFT code's difference from it on single points at a charge of +1, each with its own elements. That is because VASP's PAW files here are lighter."}, "values": {"host_band_gap_in_HSE06_eV": 1.41, "stable_charges": [1, -1], "further_charges_may_be_stable": true, "transition_levels": [{"charges": "+1/-1", "above_valence_band_eV": 0.82, "below_conduction_band_eV": 0.59}], "formation_energy_with_fermi_level_at_valence_band_top_eV": {"+1": 0.4, "0": 1.31, "-1": 2.04}, "formation_energy_with_fermi_level_in_mid_gap_eV": 1.1, "growth_for_these_energies": {"favours_the_defect": "most", "chemical_potentials_from_elements_at_0_K_eV": {"Bi": -0.37, "Se": -0.48}, "in_equilibrium_with": ["elemental Sb", "solid Bi₂Se₃ from the Materials Project"]}, "capture_of_a_carrier": {"check_of_the_relaxation_energy": {"method": "r²SCAN+rVV10 in VASP, on its own structures, corrected for each cell's size", "in_the_first_supercell_at_one_k_point_eV": 0.28, "in_120_atoms_with_four_k_points_eV": 0.28}, "charge_before": -1, "captures": "hole", "zero_phonon_line_eV": 0.74, "relaxation_energy_eV": 0.28, "mean_phonon_energy_meV": null, "huang_rhys_factor": null, "classical_barrier_to_nonradiative_capture_eV": 0.18, "emission_peak_if_radiative_eV": 0.45, "emission_width_at_300_K_eV": null}}, "bader_charges": {"method": "Bader's partition of r²SCAN+rVV10's density in our DFT code, on VASP's structures and spins, in units of e. They are usually much smaller than formal charges.", "by_the_cell's_charge": {"+1": {"guest": 0.4, "atom_that_it_replaces": -0.68, "nearest_neighbours": [{"element": "Sb", "count": 3, "mean_charge": 0.79, "in_the_perfect_crystal": 1.01}, {"element": "Se", "count": 1, "mean_charge": -0.63, "in_the_perfect_crystal": -0.64}]}, "−1": {"guest": -0.04, "atom_that_it_replaces": -0.68, "nearest_neighbours": [{"element": "Sb", "count": 5, "mean_charge": 0.82, "in_the_perfect_crystal": 1.01}, {"element": "Se", "count": 1, "in_the_perfect_crystal": -0.64}]}}}, "second_code": {"method": "Our DFT code repeated the stable states in r²SCAN+rVV10 as single points on VASP's structures and spins, with its own PAW files and its own energies of the elements. It then searched each for a lower electronic state, with the spin free and the atoms held. The structures, the band edges, any change in a larger supercell and any hydrogen-like estimate are taken from the first calculation, so those aren't checked.", "levels_above_valence_band": {"(+1/−1)": {"VASP_eV": 0.82, "dft_eV": 0.83, "difference_as_percent_of_the_gap": 0.7}}, "formation_energy_from_the_elements_in_mid_gap": {"VASP_eV": 1.23, "dft_eV": 1.21, "difference_as_percent": -1.7}, "search_by_charge": {"+1": "It found no state more than 0.05 eV lower.", "−1": "It found no state more than 0.05 eV lower."}}, "g0w0": {"method": "Our DFT code ran G₀W₀ from r²SCAN, without spin–orbit coupling, on the host's own cell, with a k-mesh of 4×2×2, and on the defect's closed shells, with the supercell's 60 sites and one k-point. A closed shell's quasiparticle gives the level with the atoms held, and our own code corrects that for the cell's size, taking its charge as a point. VASP's energy of the relaxation that follows is added where an electron leaves, and subtracted where one arrives. A level that takes several electrons at once is the mean of its steps. These levels weren't converged in the cell's size or checked against measurements, and a d or f level can depend strongly on the functional from which G₀W₀ starts.", "host's_gap_eV": 1.41, "levels": {"(+1/−1)": {"r²SCAN+rVV10's_level_as_percent_of_HSE06's_gap": 58, "G₀W₀'s_level_above_its_valence_band_eV": 0.81, "as_percent_of_its_gap": 57, "steps": [{"from_charge": 1, "to_charge": 0, "G₀W₀'s_level_with_the_atoms_held_eV": 1.46, "r²SCAN+rVV10's_relaxation_energy_eV": 0.53, "change_in_a_larger_supercell_eV": 0.03}, {"from_charge": -1, "to_charge": 0, "G₀W₀'s_level_with_the_atoms_held_eV": 0.33, "r²SCAN+rVV10's_relaxation_energy_eV": 0.28, "change_in_a_larger_supercell_eV": 0.04}]}}}}, "HSE06": {"method": {"name": "HSE06 supercell at one k-point, with the atoms relaxed from where r²SCAN+rVV10 left them after a search in PBEsol, and corrected for its size, with r²SCAN+rVV10's changes of energy in a larger supercell of 120 atoms at four k-points", "program": "Our DFT code, after the semilocal runs in VASP 6.6.1, with our own scripts for the search, the relaxations and the size correction", "known_error": "As it's run here, 22 levels of single acceptors were 0.12 eV from measured ones on average, or 29% of their mean depth. It gave no value for 2 more, which may be the harder ones. The tests of the method as it's run here weren't blind: the calculation, and our rules for which values count, were refined after results on those cases had been seen, though nothing was fitted to them."}, "values": {"host_band_gap_eV": 1.44, "stable_charges": [1, -1], "transition_levels": [{"charges": "+1/-1", "above_valence_band_eV": 0.86, "below_conduction_band_eV": 0.58}]}}, "DD-RSH-CAM": {"method": {"name": "DD-RSH-CAM supercell at one k-point, with the atoms relaxed from where r²SCAN+rVV10 left them after a search in PBEsol, and corrected for its size, with r²SCAN+rVV10's changes of energy in a larger supercell of 120 atoms at four k-points", "program": "Our DFT code, after the semilocal runs in VASP 6.6.1, with our own scripts for the search, the relaxations and the size correction", "known_error": "As it's run here, 20 levels of single acceptors were 0.53 eV from measured ones on average, or 122% of their mean depth, and mostly too deep. We count that as a miss. It gave no value for 4 more, which may be the harder ones. The tests of the method as it's run here weren't blind: the calculation, and our rules for which values count, were refined after results on those cases had been seen, though nothing was fitted to them."}, "values": {"host_band_gap_eV": 1.37, "stable_charges": [1, -1], "transition_levels": [{"charges": "+1/-1", "above_valence_band_eV": 0.82, "below_conduction_band_eV": 0.55}]}}}, "formation_energy_from_the_elements_in_mid_gap": {"about": "The guest comes from its element at 0 K, and any atom that it replaces returns to its own, so no compound limits their chemical potentials. The Fermi level is in the middle of HSE06's gap, and each method has its own lowest charge there. The elements have r²SCAN's structures and magnetic orders in each method, but for weak moments and moves worth under 0.05 eV, and any change that r²SCAN found in a larger supercell is added in each. Unless it's noted otherwise, the r²SCAN and rev-vdW-DF2 values are VASP's, shifted by our DFT code's difference from it on single points in r²SCAN. The HSE06 value comes from the same code and supercells as its levels, with no dispersion forces. The rev-vdW-DF2 value comes from single points in VASP on r²SCAN's structures and spins, at each charge within 0.5 eV of the lowest in r²SCAN. HSE06's and rev-vdW-DF2's formation energies haven't been checked against measurements.", "r²SCAN+rVV10": {"program": "VASP, shifted towards our DFT code", "charge": 1, "energy_eV": 1.21}, "HSE06": {"program": "our DFT code", "charge": 1, "energy_eV": 1.19, "by_charge_with_fermi_level_at_valence_band_top_eV": {"+1": 0.46, "−1": 2.18}}, "rev-vdW-DF2": {"program": "VASP, shifted towards our DFT code", "charge": 1, "energy_eV": 1.14}, "agreement": {"on_the_sign": "they agree", "spread_eV": 0.07, "spread_as_percent_of_the_mean_size": 6}}, "explaining_quantities": {"about": "These are for the first supercell, and the charges that came out stable, except those whose energy is only an estimate. Each functional relaxes from the last one's structure, and stops once it's predicted to gain under 8 meV more (16 in r²SCAN, after its first step), so distances may be a few hundredths of an Å off its own minimum, or still the last one's. One k-point can split bonds that should be equal, by as much as 6% for a soft centre in a narrow gap, and so a splitting of that size doesn't show a real distortion. A guest's move off its site may be false too. Orbitals are Kohn–Sham ones at the supercell's one k-point, which misses the band edges, and count from that functional's own valence-band top with no correction for the cell's charge, so they aren't transition levels. The nearest atoms needn't all be bonded.", "host_band_edges_on_r²SCAN+rVV10's_structure_with_the_mean_potentials_aligned": {"r²SCAN+rVV10": {"valence_band_top_eV": 0.0, "conduction_band_bottom_eV": 1.09}, "HSE06": {"valence_band_top_eV": -0.21, "conduction_band_bottom_eV": 1.21}}, "host_static_permittivity_in_r²SCAN_principal_values": [12.8, 101.4, 108.6], "r²SCAN+rVV10": {"moments_and_shares": "within VASP's atomic spheres", "nearest_atoms_of_the_replaced_atom_Å": {"Sb": [2.68, 2.69, 3.23]}, "by_charge": {"+1": {"nearest_atoms_Å": {"Se": [2.78], "Sb": [2.91, 3.03, 3.34]}, "guest_off_its_site_Å": 0.73, "largest_move_of_a_host_atom_Å": 0.74, "the_cell's_moment_μB": 0, "highest_filled_orbital": {"eV": -0.03, "percent_on_the_guest": 8}, "lowest_empty_orbital": {"eV": 1.14, "percent_on_the_guest": 22}}, "-1": {"nearest_atoms_Å": {"Sb": [2.93, 2.94, 3.09, 3.41, 3.42], "Se": [3.41]}, "guest_off_its_site_Å": 0.23, "largest_move_of_a_host_atom_Å": 0.2, "the_cell's_moment_μB": 0, "highest_filled_orbital": {"eV": 0.3, "percent_on_the_guest": 31}, "lowest_empty_orbital": {"eV": 1.29, "percent_on_the_guest": 1}}}}, "HSE06": {"moments_and_shares": "Hirshfeld's and Voronoi's, in our DFT code", "nearest_atoms_of_the_replaced_atom_Å": {"Sb": [2.66, 2.67, 3.27]}, "by_charge": {"+1": {"nearest_atoms_Å": {"Se": [2.72], "Sb": [2.9, 3.01, 3.39]}, "guest_off_its_site_Å": 0.72, "largest_move_of_a_host_atom_Å": 0.78, "the_cell's_moment_μB": 0, "highest_filled_orbital": {"eV": -0.01, "percent_on_the_guest": 9}, "lowest_empty_orbital": {"eV": 1.61, "percent_on_the_guest": 15}}, "-1": {"nearest_atoms_Å": {"Sb": [2.91, 2.92, 3.07, 3.44, 3.45], "Se": [3.41]}, "guest_off_its_site_Å": 0.22, "largest_move_of_a_host_atom_Å": 0.26, "the_cell's_moment_μB": 0, "highest_filled_orbital": {"eV": 0.32}, "lowest_empty_orbital": {"eV": 1.77, "percent_on_the_guest": 1}}}}, "DD-RSH-CAM": {"moments_and_shares": "Hirshfeld's and Voronoi's, in our DFT code", "nearest_atoms_of_the_replaced_atom_Å": {"Sb": [2.67, 2.67, 3.26]}, "by_charge": {"+1": {"nearest_atoms_Å": {"Se": [2.74], "Sb": [2.91, 3.02, 3.38]}, "guest_off_its_site_Å": 0.73, "largest_move_of_a_host_atom_Å": 0.78, "the_cell's_moment_μB": 0, "highest_filled_orbital": {"eV": -0.01, "percent_on_the_guest": 9}, "lowest_empty_orbital": {"eV": 1.52, "percent_on_the_guest": 15}}, "-1": {"nearest_atoms_Å": {"Sb": [2.92, 2.94, 3.08, 3.43, 3.44], "Se": [3.4]}, "guest_off_its_site_Å": 0.23, "largest_move_of_a_host_atom_Å": 0.24, "the_cell's_moment_μB": 0, "highest_filled_orbital": {"eV": 0.33, "percent_on_the_guest": 26}, "lowest_empty_orbital": {"eV": 1.67, "percent_on_the_guest": 1}}}}}, "structure": {"host": {"relaxed_in": "r²SCAN+rVV10", "relaxed_by": "our DFT code", "cell": {"a": 12.011, "b": 3.989, "c": 11.609}, "sites": [["Sb", "4c", 0.0304, 0.25, 0.171], ["Sb", "4c", 0.3552, 0.25, 0.9615], ["Se", "4c", 0.0531, 0.25, 0.6286], ["Se", "4c", 0.2104, 0.25, 0.3061], ["Se", "4c", 0.3721, 0.25, 0.5542]], "starting_structure": "a measured one from the Crystallography Open Database"}, "defect_in_r²SCAN+rVV10": {"supercell_vectors_Å": [[0.0, 0.0, -11.609], [0.0, -11.966, 0.0], [-12.011, 0.0, 0.0]], "the_16_nearest_atoms_from_the_guest_by_charge_Å": {"+1": [["Se", -0.62, -1.3, 2.38], ["Sb", 2.1, -1.96, 0.44], ["Sb", 1.7, 2.32, 0.96], ["Sb", -2.4, -1.68, -1.61], ["Se", -3.46, 0.38, 0.41], ["Se", -0.5, 2.44, 2.54], ["Se", -1.5, 0.35, -3.3], ["Sb", -2.35, 2.38, -1.54], ["Se", 0.44, -3.79, -0.44], ["Sb", 2.3, 0.45, -3.33], ["Se", 3.52, -1.61, -1.78], ["Se", 2.67, 0.41, 3.31], ["Se", 0.42, 4.25, -0.42], ["Sb", 0.25, 0.42, 4.27], ["Se", 3.41, 2.35, -1.68], ["Se", -3.42, -3.61, 0.44]], "-1": [["Sb", 1.44, -2.1, 1.45], ["Sb", 1.44, 2.07, 1.5], ["Sb", 2.02, 0.06, -2.33], ["Sb", -2.57, 1.98, -1.02], ["Se", -1.88, 0.01, -2.85], ["Sb", -2.59, -1.98, -1.04], ["Se", -3.63, 0.02, 0.88], ["Se", -0.73, -1.99, 3.1], ["Se", -0.72, 2.04, 3.12], ["Se", 3.29, -1.93, -1.07], ["Se", 0.19, 4.01, 0.15], ["Se", 3.31, 2.06, -1.07], ["Se", 0.18, -4.05, 0.14], ["Se", 2.45, 0.03, 3.86], ["Sb", 0.07, 0.0, 4.89], ["Sb", 2.15, -3.95, -2.48]]}}}, "notes": {"on all the methods": ["Charges from +1 to −1 were calculated, in a supercell of 60 atoms whose images lie 11.6 Å apart. There, at one mean-value k-point, away from Γ, VASP relaxed 130 defect structures with PBEsol, and then, with r²SCAN+rVV10, the best at each charge that the defect held. A relaxation stops, often at its first step in the second functional, once it is predicted to gain under 4 meV more in the first or 8 meV in the second (16 after its first step), and that gain is counted. One that runs out of steps may have up to 50 meV left. The size correction (after Kumagai and Oba) uses a static permittivity of 13 to 109 by axis. Of the structures in PBEsol, 28 began from random distortions on the reported site, at charges of +1, 0 and −1. Where PBEsol left other forms near the best there, the lowest few were relaxed in r²SCAN+rVV10 too. Last, four in PBEsol began from the best structure of a nearby charge. That stage found no clearly lower state that is counted. Each of three sites of Se had its own search through the charges. The numbers here are for the site Se3, on which the defect costs least in r²SCAN+rVV10, to within 0.05 eV, at a charge of +1.", "Spin–orbit coupling is left out, and could move a level in the 6p shell of Bi by half an eV or more, though hardly one in its 6s shell. No sure result came of the search for a distortion that traps an electron at a charge of +1, so a lower state at a charge of 0 may have been missed.", "The levels on the other sites are only for information, and are from r²SCAN+rVV10's energies in the first supercell, counted from HSE06's valence-band top. On Se2 it costs 0.08 eV more in mid-gap, and has (+5/+1) at 0.67 eV; (+1/−1) at 0.68 eV. On Se1 it costs 0.23 eV more in mid-gap, and has (+5/−1) at 0.69 eV.", "Only the nearest neighbours are listed, so longer bonds may be left out.", "An element's sites are numbered in the order in which the structure lists them.", "Every value leaves out spin–orbit coupling, which in r²SCAN+rVV10 narrows the host's gap by 0.09 eV (8%).", "The host was relaxed with its symmetry kept. On a coarser k-mesh that both codes took, VASP's gap with the supercell's PAW files differs from our DFT code's in HSE06 by −0.030 eV (−2.1%), and in DD-RSH-CAM by −0.054 eV (−4.0%). The conduction-band bottom is set by our DFT code's gap, so depths below it from VASP's cells would change by as much against VASP's own.", "DD-RSH-CAM's share of exact exchange comes from the electronic permittivity in r²SCAN, and wasn't made self-consistent. Fitted to the screening in the random-phase approximation on r²SCAN's bands, its inverse range is 1.19 Å⁻¹.", "The search can still miss a lower structure. In 91 settled defects of a random sample, twelve further random starting structures at each charge that they held lowered the least energy at some Fermi level by over 0.1 eV in 11, in r²SCAN's first supercell. The median of those falls was 0.4 eV (17% of the gap), and the largest 1.9 eV. Counting unstable charges too, 27 of 424 states fell by over 0.1 eV. This record's values include no such further random structures.", "To scale any error here, 0.1 eV is 7.1% of this crystal's gap in HSE06. The tests and other runs of ours that the methods' notes cite mostly used earlier builds of the programs."], "on r²SCAN+rVV10": ["Aligned by the mean electrostatic potential, HSE06's valence-band top lies 0.21 eV below r²SCAN+rVV10's, and its conduction-band bottom 0.12 eV above r²SCAN+rVV10's, whose gap is 1.09 eV with the supercell's settings. Unless it is said below, a deep level stays put while those edges move, so its depth changes by that edge's shift.", "With r²SCAN+rVV10, VASP also relaxed the states that are stable or nearly so in a larger supercell, of 120 atoms whose images lie 16.7 Å apart, and corrected them likewise. That changed their energies by −0.06 eV at +1, −0.02 eV at 0 and +0.02 eV at −1. In that cell they and the perfect crystal were last relaxed with four k-points in place of one, which by itself changed their energies by up to 0.01 eV. The results include those changes, while the structures and the relaxation that follows a capture are the first cell's. Any other charge takes the change of the nearest one that was repeated. Counting from the valence-band top, the first cell alone gave (+1/−1) at 0.79 eV.", "The level (+1/−1) takes more than one electron at once, but there the charge 0 lies 0.09 eV higher, so near that a negative U isn't shown.", "At a charge of −1, it has 5 Sb at 2.93 to 3.42 Å and 1 Se at 3.41 Å, where Se had 5 Sb at 2.68 to 3.55 Å and 1 Se at 3.47 Å. At a charge of +1, it has 1 Se at 2.78 Å and 3 Sb at 2.91 to 3.34 Å, where Se had 3 Sb at 2.68 to 3.23 Å (of which 1 Sb is now 4.08 Å away), and lies 0.7 Å off the site, and one Sb atom has moved 0.7 Å off its site.", "At a charge of −1 the defect can capture a hole from the valence-band top, which frees 0.74 eV. The atoms then move, by 4.5 amu^½ Å in mass-weighted distance, and give 0.28 eV to phonons, so the emission peaks at 0.45 eV. Of that relaxation, 0.07 eV is the correction for the cell's size, mostly for the ions' polarisation beyond it. The motion and its forces are only those within the cell. The two states' parabolas cross 0.18 eV up, which is the classical barrier to capture without light. Any error in HSE06's gap passes into these energies. This capture is at the level (0/−1), 0.74 eV above the valence-band top and 0.68 eV below the conduction-band bottom. That isn't among the levels above, since the state at a charge of 0 misses being stable by 0.09 eV where it comes nearest. In that state, with one unpaired electron and 57% of the atoms' spin on one Bi, it has 5 Sb at 2.93 to 3.46 Å and 1 Se at 3.41 Å, where Se had 5 Sb at 2.68 to 3.55 Å and 1 Se at 3.47 Å. With the atoms held, the captured hole's level lies near its band as the supercell's own run has that, which needn't be at the edge from which these energies count. So it may be mixed with that band's states, which would weaken the forces, and the phonons' energy, the Huang–Rhys factor and any emission's width aren't settled. In our tests of an earlier version of this method in GaN, emission peaks were 0.15 to 0.9 eV too low, or 4 to 26% of its gap.", "The chemical potentials rest on energies at 0 K in r²SCAN+rVV10, by our DFT code, of the elements, the host and any competing phases, each relaxed within its symmetry and searched for lower magnetic states in small cells. Those phases were picked from lists of known and predicted crystals by earlier calculations and learned potentials' estimates, so one may have been missed. Unmeasured cells that seem to be only the host with a little of the guest weren't counted."], "on HSE06": ["Our DFT code then relaxed the perfect cell and three of the defect's structures in HSE06, on the same lattice but without dispersion forces. The perfect cell's atoms moved by up to 0.03 Å, which gained 0.14 eV, and the defect's structures were given the same moves beforehand. The valence-band top and the gap of 1.44 eV are HSE06's by our DFT code for the crystal's own cell, whose atoms were relaxed likewise, but on a k-mesh and with its symmetry kept. That widened the gap by 0.03 eV.", "At each structure's end our DFT code searched for a lower electronic state, with the net spin free. The atoms were held in that search, so it can miss a state that is lower only once they have moved. For the states that count it found none more than 0.03 eV lower.", "With r²SCAN+rVV10, VASP also relaxed the states that are stable or nearly so in a larger supercell, of 120 atoms whose images lie 16.7 Å apart, and corrected them likewise. That changed their energies by −0.06 eV at +1, −0.02 eV at 0 and +0.02 eV at −1. In that cell they and the perfect crystal were last relaxed with four k-points in place of one, which by itself changed their energies by up to 0.01 eV. HSE06 wasn't run in that cell, and its energies at those charges are given the same changes. Any other charge takes the change of the nearest one that was repeated.", "As the Fermi level rises through the gap, the defect's charge goes from +1 to −1. (+1/−1) lies 0.86 eV above the valence-band top and 0.58 eV below the conduction-band bottom. It takes more than one electron at once (negative U), and there the charge 0 lies 0.14 eV higher.", "Counting from the valence-band top, the study from r²SCAN+rVV10's energies, in HSE06's gap of 1.41 eV on r²SCAN's structure, has (+1/−1) at 0.82 eV.", "At a charge of −1, it has 5 Sb at 2.91 to 3.45 Å and 1 Se at 3.41 Å, where Se had 4 Sb at 2.66 to 3.57 Å and 1 Se at 3.49 Å. At a charge of +1, it has 1 Se at 2.72 Å and 2 Sb at 2.90 to 3.01 Å, where Se had 2 Sb at 2.66 Å, and lies 0.7 Å off the site, and one Sb atom has moved 0.8 Å off its site.", "The defect's own relaxation in HSE06 gained 0.05 eV at +1, 0.01 eV at 0 and 0.03 eV at −1.", "The following capture's numbers are only for information, and aren't settled, since one of its two states isn't counted as stable. At a charge of −1 the defect can capture a hole from the valence-band top, which frees 0.72 eV. The atoms then move, by 4.9 amu^½ Å in mass-weighted distance, and give 0.34 eV to phonons, so the emission peaks at 0.39 eV. Of that relaxation, 0.08 eV is the correction for the cell's size, mostly for the ions' polarisation beyond it. The motion and its forces are only those within the cell. By the forces that set off that motion, the phonons' mean energy is 13 meV, and so the Huang–Rhys factor is 25. That makes the band 0.16 eV wide at half its height in the cold, and 0.31 eV at 300 K. The two states' parabolas cross 0.11 eV up, which is the classical barrier to capture without light. Any error in HSE06's gap passes into these energies. This capture is at the level (0/−1), 0.72 eV above the valence-band top and 0.72 eV below the conduction-band bottom. That isn't among the levels above, since the state at a charge of 0 misses being stable by 0.14 eV where it comes nearest. In that state, with one unpaired electron and 52% of the atoms' spin on one Bi, it has 5 Sb at 2.92 to 3.46 Å and 1 Se at 3.40 Å, where Se had 5 Sb at 2.66 to 3.57 Å and 1 Se at 3.49 Å."], "on DD-RSH-CAM": ["Our DFT code then relaxed the perfect cell and three of the defect's structures in DD-RSH-CAM, on the same lattice but without dispersion forces. The perfect cell's atoms moved by up to 0.03 Å, which gained 0.07 eV, and the defect's structures were given the same moves beforehand. The valence-band top and the gap of 1.37 eV are DD-RSH-CAM's by our DFT code for the crystal's own cell, whose atoms were relaxed likewise, but on a k-mesh and with its symmetry kept. That widened the gap by 0.02 eV. DD-RSH-CAM's share of exact exchange falls from 100% at short range to 7% at long range, which is the inverse of the crystal's electronic permittivity, and is half way between at 0.4 Å.", "At each structure's end our DFT code searched for a lower electronic state, with the net spin free. The atoms were held in that search, so it can miss a state that is lower only once they have moved. For the states that count it found none more than 0.03 eV lower.", "With r²SCAN+rVV10, VASP also relaxed the states that are stable or nearly so in a larger supercell, of 120 atoms whose images lie 16.7 Å apart, and corrected them likewise. That changed their energies by −0.06 eV at +1, −0.02 eV at 0 and +0.02 eV at −1. In that cell they and the perfect crystal were last relaxed with four k-points in place of one, which by itself changed their energies by up to 0.01 eV. DD-RSH-CAM wasn't run in that cell, and its energies at those charges are given the same changes. Any other charge takes the change of the nearest one that was repeated.", "As the Fermi level rises through the gap, the defect's charge goes from +1 to −1. (+1/−1) lies 0.82 eV above the valence-band top and 0.55 eV below the conduction-band bottom. It takes more than one electron at once (negative U), and there the charge 0 lies 0.13 eV higher.", "Counting from the valence-band top, the study from r²SCAN+rVV10's energies, in HSE06's gap of 1.4 eV, has (+1/−1) at 0.82 eV. That puts (+1/−1) 0.59 eV below HSE06's conduction-band bottom.", "At a charge of −1, it has 5 Sb at 2.92 to 3.44 Å and 1 Se at 3.40 Å, where Se had 5 Sb at 2.67 to 3.57 Å and 1 Se at 3.48 Å. At a charge of +1, it has 1 Se at 2.74 Å and 2 Sb at 2.91 to 3.02 Å, where Se had 2 Sb at 2.67 Å, and lies 0.7 Å off the site, and one Sb atom has moved 0.8 Å off its site.", "The defect's own relaxation in DD-RSH-CAM gained 0.03 eV at +1, 0.01 eV at 0 and 0.01 eV at −1.", "The following capture's numbers are only for information, and aren't settled, since one of its two states isn't counted as stable. At a charge of −1 the defect can capture a hole from the valence-band top, which frees 0.69 eV. The atoms then move, by 4.5 amu^½ Å in mass-weighted distance, and give 0.30 eV to phonons, so the emission peaks at 0.39 eV. Of that relaxation, 0.08 eV is the correction for the cell's size, mostly for the ions' polarisation beyond it. The motion and its forces are only those within the cell. By the forces that set off that motion, the phonons' mean energy is 13 meV, and so the Huang–Rhys factor is 23. That makes the band 0.15 eV wide at half its height in the cold, and 0.30 eV at 300 K. The two states' parabolas cross 0.13 eV up, which is the classical barrier to capture without light. Any error in DD-RSH-CAM's gap passes into these energies. This capture is at the level (0/−1), 0.69 eV above the valence-band top and 0.68 eV below the conduction-band bottom. That isn't among the levels above, since the state at a charge of 0 misses being stable by 0.13 eV where it comes nearest. In that state, with one unpaired electron and 49% of the atoms' spin on one Bi, it has 5 Sb at 2.93 to 3.45 Å and 1 Se at 3.40 Å, where Se had 5 Sb at 2.67 to 3.57 Å and 1 Se at 3.48 Å."]}, "run_times": ["HSE06 single point, with a search for lower states, in our DFT code, 2 runs (60 atoms): 223 to 416 s each on 8 vCPUs (AMD EPYC, Intel Xeon).", "HSE06 relaxation, with a search for lower states, in our DFT code, 4 runs (60 atoms): 258 to 1,611 s each on 8 vCPUs (AMD EPYC, Intel Xeon).", "HSE06 band edges of the host in our DFT code (20 atoms): 21 s on 16 vCPUs (AMD EPYC).", "HSE06 relaxation of the host's own cell in our DFT code (20 atoms): 90 s on 8 vCPUs (AMD EPYC).", "HSE06 band edges of the host in our DFT code (20 atoms): 42 s on 8 vCPUs (Intel Xeon).", "DD-RSH-CAM single point, with a search for lower states, in our DFT code, 2 runs (60 atoms): 271 to 1,337 s each on 8 vCPUs (AMD EPYC, Intel Xeon).", "DD-RSH-CAM relaxation, with a search for lower states, in our DFT code, 4 runs (60 atoms): 269 to 2,048 s each on 8 vCPUs (AMD EPYC, Intel Xeon).", "DD-RSH-CAM band edges of the host in our DFT code (20 atoms): 33 s on 16 vCPUs (AMD EPYC).", "DD-RSH-CAM relaxation of the host's own cell in our DFT code (20 atoms): 147 s on 8 vCPUs (AMD EPYC).", "DD-RSH-CAM band edges of the host in our DFT code (20 atoms): 92 s on 8 vCPUs (AMD EPYC).", "HSE06 single point of a reference in our DFT code, 2 runs (2 to 3 atoms): 16 to 17 s each on 8 vCPUs (AMD EPYC).", "r²SCAN+rVV10 single point, with a search for lower states, in our DFT code, 3 runs (60 atoms): 104 to 112 s each on 8 vCPUs (Intel Xeon).", "r²SCAN+rVV10 single point of a reference in our DFT code, 2 runs (2 to 3 atoms): 3 to 14 s each on 8 vCPUs (AMD EPYC, Intel Xeon).", "G₀W₀ of the host in our DFT code (20 atoms): 87 s on 16 vCPUs (Intel Xeon).", "G₀W₀ of a doped supercell in our DFT code, 2 runs (60 atoms): 111 to 273 s each on 16 vCPUs (AMD EPYC, Intel Xeon)."]}